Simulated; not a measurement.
{"formula": "C12H6N2O4Pb", "space_group": "Pmn2_1", "property": "piezoelectric response", "method": {"name": "r²SCAN+rVV10, from the Berry phases and stresses of strained cells, the Born charges and the vibrations at Γ, at 0 K, with the response to a field in r²SCAN", "program": "dft", "known_error": "In our tests of r²SCAN on three crystals like wurtzite, d₃₃ was 2 to 20% from the measured one, and a soft crystal's coefficients, or those whose electrons' and atoms' parts largely cancel, can be much further off."}, "notes": ["The H nuclei's zero-point motion is left out, and can change the response greatly where a hydrogen bond is short or a group of atoms turns easily.", "The coefficients are the independent ones of one domain, in Voigt's notation, with x along a and y in the plane of a and b. e is for a held strain, and d for a free crystal. Both change sign in the inverted crystal.", "The values leave out spin–orbit coupling.", "The remaining notes are on the crystal's structure and ground state.", "The gap in r²SCAN+rVV10 is typically 20 to 30% too narrow, by our tests."], "caution": "Some of these results are doubtful; see the notes after them.", "values": {"largest_longitudinal_e_C_per_m2": 0.13, "largest_longitudinal_d_pC_per_N": 5.6, "largest_shear_d_pC_per_N": 14.2, "size_of_hydrostatic_d_pC_per_N": 8.6, "largest_longitudinal_g_mV_m_per_N": 94.1, "largest_thickness_coupling_k2_percent": 0.8, "largest_shear_thickness_coupling_k2_percent": 2.2, "largest_clamped_film_e31f_C_per_m2": 0.44, "largest_harvesting_figure_GPa": 3.4, "e_C_per_m2": {"e15": 0.0, "e24": -0.03, "e31": 0.31, "e32": -0.14, "e33": -0.13}, "d_pC_per_N": null, "elastic_constants_GPa": {"C11": 186, "C12": 36.9, "C13": 35.3, "C22": 24.3, "C23": 18.0, "C33": 35.6, "C44": 11.3, "C55": 16.7, "C66": 2.6}}, "structure": {"cell": {"a": 14.695, "b": 3.862, "c": 9.051}, "sites": [["Pb", "2a", 0, 0.3403, -0.0239], ["C", "4b", 0.0501, 0.1659, 0.3469], ["C", "4b", 0.0999, 1.03, 0.4644], ["C", "4b", 0.164, 0.6849, 0.8513], ["C", "4b", 0.181, 0.3622, 0.2344], ["C", "4b", 0.1933, 0.0681, 0.4646], ["C", "4b", 0.2358, 0.2419, 0.3492], ["O", "4b", 0.1196, 0.805, 0.9626], ["O", "4b", 0.1298, 0.501, 0.7532], ["N", "4b", 0.0912, 0.3227, 0.2318], ["H", "4b", 0.0676, 0.9009, 0.5565], ["H", "4b", 0.2108, 0.5017, 0.1426], ["H", "4b", 0.2332, -0.0284, 0.5559]], "relaxed_in": "r²SCAN+rVV10", "starting_structure": "a measured one from the Crystallography Open Database"}, "ground_state": {"method": "r²SCAN+rVV10", "program": "dft", "energy_above_hull_meV_per_atom": 209, "magnetic_order": "none"}, "notes_on_the_results": {"notes": ["Strain coefficients, for a free crystal, as calculated but too unsure to count: d₁₅ = −0.1, d₂₄ = −3.0, d₃₁ = 4.2, d₃₂ = −10.0 and d₃₃ = −2.8 pC/N.", "The longitudinal e is largest in size along (x, y, z) = (0.00, 0.30, 0.96), at −0.13 C/m². Of that, −0.22 comes from the electrons with the atoms held, and +0.09 from the atoms' shifts, to which the vibration at 83 cm⁻¹ (48% Pb, 28% C and 20% O, by kinetic energy) gives +0.18.", "A plate's most nearly longitudinal thickness vibration has a coupling k² of up to 0.8%, with the plate's normal along c. Along it, the static permittivity with the cell held is 6.5, and the stiffness against stretching is 36 GPa. A shear thickness vibration's k² is up to 2.2%, with the normal along (x, y, z) = (0.39, 0.00, 0.92). Its motion is along (x, y, z) = (−0.60, 0.00, 0.80), with an e of 0.16 C/m² in size and a stiffness at zero field of 18.3 GPa. The static permittivity along that normal is 6.8.", "In a film that its substrate holds in the plane, the transverse coefficient e₃₁,f, which is the charge on its faces for a stretch in the plane, is up to 0.44 C/m² in size, with the film's normal along c. With that normal, e₃₁,f is +0.44 C/m² for a stretch along (x, y, z) = (1.00, 0.00, 0.00), against −0.07 for one across that. Of the +0.44, +0.36 comes from the electrons with the atoms held, and +0.08 from the atoms' shifts, to which the vibration at 251 cm⁻¹ (47% O and 45% C, by kinetic energy) gives +0.27. The harvesting figure e₃₁,f²/ε is up to 3.4 GPa, with the normal along c, where the film's relative permittivity is 6.6.", "The strain coefficients d are too unsure to count one by one, since together they would change by more than a quarter with C₁₁, C₂₂, … C₆₆ each 1 GPa stiffer and the vibrations stiffer by their likely error. Most of that change comes from the vibrations, the lowest of which is at 36 cm⁻¹. The largest longitudinal d is less sensitive, and is 5.6 pC/N in size, with the field along (x, y, z) = (0.00, 0.76, 0.65). A plate's largest voltage coefficient g is less sensitive, and is 94.1 mV m/N in size, with the field along (x, y, z) = (0.00, 0.76, 0.65). The largest shear coefficient is less sensitive, and is 14.2 pC/N in size, with the field along c. The hydrostatic coefficient, which is the polarisation that an equal pressure on all sides gives, is less sensitive, and is 8.6 pC/N in size. For a field along the polar axis, in whichever sense gives the larger result, the least of the three principal strain coefficients is −4.2 pC/N.", "The lowest vibration at Γ, at 36 cm⁻¹, is too near zero to tell whether the crystal would distort.", "The remaining notes are on the crystal's structure and ground state.", "The crystal's relaxation moved far from the starting structure.", "Its volume ends 12% smaller and its cell's c ends 11% shorter than in the measured structure from which it began, which is beyond the usual error."]}, "run_times": {"this_property": ["r²SCAN+rVV10 finite-difference Γ-point phonons with their ground state (50 atoms, 36 k-points): 19 min on 16 vCPUs (Intel Xeon).", "r²SCAN DFPT permittivity and Born charges with their ground state (50 atoms, 36 k-points, further k-points of its own for the field's response): 92 s on 16 vCPUs (Intel Xeon).", "r²SCAN+rVV10 single point with Berry-phase polarisation, 7 runs (50 atoms, 42 k-points): 17 to 26 s each on 16 vCPUs (Intel Xeon), summing to 2.6 min.", "Together these used 6.1 vCPU-hours."]}}